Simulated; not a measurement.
{"formula": "Li7UO6", "space_group": "R3", "property": "lattice thermal conductivity", "of": {"temperature_K": 600}, "method": {"name": "the phonons' Boltzmann equation with three-phonon, four-phonon and isotope scattering but none by spins, and wave-like tunnelling between branches, on forces from r²SCAN+U", "program": "The DFT code, phono3py 4.13 and FourPhonon 1.3, with our own scripts for the force constants", "known_error": "In our tests near 300 K, some in PBEsol, crystals that were too anharmonic for this method or had imaginary modes came out at 0.3 to 4 times the measured value."}, "notes": ["The crystal is taken as perfectly ordered, and any mixing of its elements on one kind of site, as in a solid solution, would usually lower the conductivity, and greatly if their masses differ widely.", "The forces are those of the ferromagnetic state that was calculated, at 0 K. Heat that the spins carry is left out, and so is their scattering of phonons. That scattering would lower the lattice's part, above all where the spins are disordered. In our test at 300 K, MnF₂, MnO and MnTe, and NiO and Fe₂O₃ with a U, came out at 0.7 to 1.4 times their measured conductivities, but Cr₂O₃ at 3.4 times.", "An element's sites are numbered in the order in which the structure lists them.", "Wavevectors q are in the reciprocal axes of the conventional cell.", "The vibrations are calculated without spin–orbit coupling, which can shift them with such heavy atoms.", "The remaining notes are on the crystal's structure and ground state.", "The ground state's moments on uranium are the spins alone, without the orbital moments that spin–orbit coupling brings. The real moments on uranium, and their order, may be quite different, or they may vanish.", "In our tests on UO₂, CeO₂ and CeF₃, the gap in r²SCAN+U was about 1 to 3 eV too narrow (against the measured gaps in Chen and Kaltsoyannis, J. Phys. Chem. C 126, 11426, 2022; Lukens et al., Chemical Science, 2023; and Itoh et al., Journal of Luminescence, 2009).", "With spin–orbit coupling a gap in r²SCAN+U is usually too narrow, so it needn't be nearer the real one than the gap without.", "r²SCAN+U can choose the wrong magnetic order, or give one to a crystal that really has none."], "caution": "Some of these results are doubtful; see the notes after them.", "values": {"conductivity_W_per_m_K": null}, "structure": {"cell": {"a": 5.638, "c": 15.507}, "sites": [["Li", "3a", 0, 0, 0], ["Li", "9b", 0.0018, 0.3867, 0.4741], ["Li", "9b", 0.0143, 0.7264, 0.5674], ["U", "3a", 0, 0, 0.3557], ["O", "9b", 0.0419, 0.6772, 0.1084], ["O", "9b", 0.0442, 0.3416, 0.9362]], "relaxed_in": "r²SCAN+U (U = 1 eV on uranium)", "starting_structure": "a calculated one from the Alexandria database"}, "ground_state": {"method": "r²SCAN+U", "program": "dft", "energy_above_hull_meV_per_atom": 19, "magnetic_order": "ferromagnetic", "kind_of_order_is_decided_in_this_method": false}, "notes_on_the_results": {"notes": ["The conductivity isn't settled, since at 600 K the calculated widths of its phonons are on average 11.5% of their frequencies, and we trust this perturbation theory only up to 8%. The fitted force constants give no imaginary phonon.", "The solution itself came to 2.26 W/(m K), as a mean over directions. That and the figures below may be far off, and count as no values. In our tests, crystals that were too anharmonic mostly came out at 0.4 to 0.9 times their measured conductivities, but CuI at 4 times. The force constants were fitted to the forces in 100 randomly displaced supercells, with Born charges found by perturbation theory with PBEsol+U, on the crystal as relaxed in that, with a U of 4 eV on uranium.", "By direction, the solution came to 2.10 W/(m K) in the plane of a and b, and 2.58 along c.", "The heat capacity is 3.76 MJ/(m³ K). In displacements as large as classical thermal motion's, the cubic forces are 22% of the harmonic ones. The strongest bonds set that figure, which says little of a loosely held atom. Over all the modes, most of which carry little heat, the phonons' widths are on average 11.5% of their frequencies. Four-phonon collisions make 10% of the scattering of those that carry the heat.", "Half of the heat is carried by phonons below 58 cm⁻¹, and nine tenths below 109, in a spectrum that reaches 765. Half is carried by free paths of over 14 nm, in modes that hold 0.33% of the heat capacity. Half is carried by phonons that are faster than 3.2 km/s, and half by those that live longer than 4.1 ps. These medians follow whichever modes still carry the heat, so more scattering can raise them.", "By frequency, in steps of 25 cm⁻¹ from zero, the shares of the heat are 4, 37, 27, 18, 6, 0, 1, 1, 0 and 1%, with 5% above 250. By branch, counted from the lowest at each wavevector, the first 6 carry 26, 35, 31, 1, 1 and 0%, and the other 36 together 6%.", "These are the 8 modes with the largest shares of the heat on this mesh of 729 wavevectors, each with its number of equivalent wavevectors, its frequency, speed and lifetime, and their joint share: branch 3 at q = (1/9, 0, 0), ×6, 42 cm⁻¹, 5.3 km/s, 8.1 ps, 7.0%; branch 2 at q = (1/9, 0, 0), ×6, 29 cm⁻¹, 3.8 km/s, 16 ps, 6.9%; branch 3 at q = (0, 0, 1/3), ×2, 44 cm⁻¹, 6.0 km/s, 11 ps, 4.3%; branch 1 at q = (1/9, 0, 0), ×6, 24 cm⁻¹, 3.1 km/s, 14 ps, 4.2%; branch 3 at q = (0, 1/9, 1/3), ×6, 62 cm⁻¹, 5.5 km/s, 4.5 ps, 3.7%; branch 3 at q = (1/9, 0, 1/3), ×6, 63 cm⁻¹, 5.5 km/s, 4.3 ps, 3.5%; branch 2 at q = (1/9, 0, 1/3), ×6, 36 cm⁻¹, 3.6 km/s, 9.7 ps, 3.4%; branch 2 at q = (0, 1/9, 1/3), ×6, 37 cm⁻¹, 3.6 km/s, 7.3 ps, 2.6%. The modes nearest Γ also stand for the longer waves that the mesh misses, so their shares, and those of the lowest frequencies, depend on the mesh.", "It would be 7% higher without four-phonon scattering, the same with one isotope of each element, and the same by relaxation times, which treat every collision as resisting the flow. Tunnelling between modes gives 39% of it, or 0.88 W/(m K), which is left out of the shares of the heat above. Our own correction for the longest sound waves, which phono3py's mesh samples poorly, gives 11% of the conductivity. In grains of 100 nm, whose walls scatter every phonon, it is 2.00 W/(m K), or 88% as much. That includes 0.88 W/(m K) of tunnelling, which was calculated again with the walls' scattering added to the modes' widths. Of the heat in those grains, tunnelling aside, half is carried below 62 cm⁻¹ and nine tenths below 118, and the lowest three branches carry 91%. With tunnelling, the conductivity within such a grain is 1.86 W/(m K) along a, 1.86 along b and 2.27 along c. Tunnelling isn't calculated again for the mean values without four-phonon scattering and with one isotope of each element, but is held at 0.88 W/(m K).", "By the fitted force constants, the lowest optical mode at Γ is 176 cm⁻¹, with 73% of its kinetic energy on O (67% on O1) and 25% on Li (14% on Li1); and the lowest mode of the waves that double the cell, at q = (1/2, 0, 1/2), is 79 cm⁻¹, with 75% of its kinetic energy on U and 17% on O. A mode can be low because its atoms are heavy, so these shares needn't show which atom is held most loosely.", "At 600 K its phonons are strongly damped. Heat then also shifts their frequencies, which is left out, and can change the value by a third or more.", "A separate calculation of its harmonic spectrum, by frozen waves, found no imaginary mode at its own wavevectors.", "The remaining notes are on the crystal's structure and ground state.", "The crystal lies 19 meV per atom above another structure of this formula, one built by analogy with a form of Li₇BiO₆, in space group P1.", "The magnetic order is undecided, since the lowest states are too close to rank with confidence.", "The gap depends on the order: in r²SCAN+U and on the same k-points, another state, with opposed spins and no net moment, has a gap that is 0.07 eV wider."]}, "run_times": {"this_property": ["Drawing of randomly displaced supercells: 2 s on 4 vCPUs (AMD EPYC).", "r²SCAN+U single point, 96 runs (spin-polarised): from 17 s (42 atoms, 12 k-points) to 2.6 min (70 atoms, 2×2×2 k-mesh) on 16 vCPUs, summing to 82 min.", "r²SCAN+U single point, 8 runs (42 atoms, 6 k-points, spin-polarised): 50 s to 1.8 min each on 4 vCPUs (Intel Xeon), summing to 12 min.", "PBEsol+U single point, 5 runs (14 atoms, spin-polarised): from 7 s (50 k-points, light settings) to 43 s (320 k-points) on 4 vCPUs (Intel Xeon), summing to 86 s.", "PBEsol+U search for the lowest filling of the orbitals, 2 runs (14 atoms, 16 k-points, spin-polarised, light settings): 5 s each on 4 vCPUs (Intel Xeon).", "PBEsol+U relaxation (14 atoms, 4×4×4 k-mesh, spin-polarised, 5 steps): 47 s on 4 vCPUs (Intel Xeon).", "PBEsol+U single point with band energies, 3 runs (14 atoms, 320 k-points, spin-polarised): from 17 s (bands at 19 k-points) to 19 s (bands at 51 k-points) on 16 vCPUs (Intel Xeon), summing to 55 s.", "PBEsol+U DFPT permittivity and Born charges with their ground state (14 atoms, 4×4×4 k-mesh, spin-polarised): 66 s on 16 vCPUs (Intel Xeon).", "phono3py and FourPhonon, phonon Boltzmann transport with three-phonon scattering and randomly sampled four-phonon processes, after a fit of force constants to given forces (14 atoms, 729 three-phonon q-points): 8.6 min on 16 vCPUs (AMD EPYC).", "Together these used 26 vCPU-hours."]}}